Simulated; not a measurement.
{"formula": "K2S2O7", "space_group": "C2/c", "property": "large polarons", "method": {"name": "r²SCAN, by Fröhlich's model and Feynman's solution of it, from the band masses, the Born charges and the vibrations at Γ", "program": "dft", "known_error": "In our tests on six simple semiconductors and halides, the electrons' coupling lay within 20% of the value that follows from measurements in five (listed by Devreese, arXiv:cond-mat/0004497) and was half of it in CuCl (whose measured phonon we took from memory), and holes, edges of d or f bands and compounds of Pb, Bi or Po weren't tested."}, "notes": ["Masses are in electron masses, at the polar phonons' energy from each band edge, and α is the Fröhlich coupling. The model leaves out short-range forces, which can trap a carrier whatever its α.", "Here k is in the reciprocal vectors of the cell that is given.", "The remaining notes are on the crystal's structure and ground state.", "The gap in r²SCAN is typically 20 to 30% too narrow, by our tests."], "caution": "Some of these results are doubtful; see the notes after them.", "structure": {"cell": {"a": 12.314, "b": 7.306, "c": 7.285, "beta": 93.42}, "sites": [["K", "8f", 0.147, 0.148, 0.3564], ["S", "8f", 0.1026, 0.3189, 0.8604], ["O", "4e", 0, 0.5757, 0.25], ["O", "8f", 0.057, 0.2113, 0.0046], ["O", "8f", 0.1523, 0.2054, 0.7246], ["O", "8f", 0.1682, 0.473, 0.9229]], "relaxed_in": "r²SCAN", "starting_structure": "a measured one from the Crystallography Open Database"}, "values": {"electron_frohlich_coupling": 4.26, "electron_polaron_binding_meV": 170, "electron_polaron_mass_m_e": 1.7, "hole_frohlich_coupling": 25.3, "hole_polaron_binding_meV": null, "hole_polaron_mass_m_e": null, "mean_longitudinal_polar_phonon_meV": 38}, "ground_state": {"method": "r²SCAN", "program": "dft", "energy_above_hull_meV_per_atom": 0, "magnetic_order": "none"}, "notes_on_the_results": {"notes": ["ε∞ is 2.26 and ε₀ is 5.75, and 1/ε∞ − 1/ε₀, as a mean over directions, is 0.266. The longitudinal polar modes that screen most lie between 13 and 162 meV. One mean stands for them only roughly.", "Electrons, at Γ: the conductivity mass is 0.58, and α uses ⟨√m⟩² = 0.58. Summed over the polar modes, α is 4.26, and with a mean phonon of 37 meV the length √(ħ/2mω) is 13.2 Å. The polaron is bound by 170 meV, and its mass is 1.7.", "Holes, at a point near k = (0.37, 0.44, 0.23): the conductivity mass is 17, and α uses ⟨√m⟩² = 20. Summed over the polar modes, α is 25.31, and with a mean phonon of 38 meV the length √(ħ/2mω) is 2.2 Å. The polaron is bound by 2670 meV, and its mass is 190000. With the band's anisotropy, the coupling is taken to add to the polaron's mass as α = 27.95 would in a round band. By direction and band, the masses run from about 9.8 to 62 or more, so one mass stands for them only roughly. The polaron's binding and mass count as no value, since so strongly coupled a carrier may well trap itself and hop, which a large polaron's model doesn't describe."]}, "run_times": {"this_property": ["r²SCAN DFPT Γ-point phonons, permittivity and Born charges with their ground state (22 atoms, 36 k-points, further k-points of its own for the field's response): 41 s on 16 vCPUs (AMD EPYC).", "r²SCAN single point with band energies, 2 runs (22 atoms, 36 k-points): 16 s (bands at 105 k-points) and 25 s (bands at 393 k-points) on 16 vCPUs (AMD EPYC).", "r²SCAN single point with band energies (22 atoms, 36 k-points, bands at 1 k-point): 10 s on 4 vCPUs (AMD EPYC).", "Together these used 23 vCPU-minutes."]}}